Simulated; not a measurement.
{"property": "adsorption energy", "adsorbate": "HF", "adsorbate_name": "hydrogen fluoride", "adsorbate_formula": "HF", "surface": "bare Cu(100)", "series": ["Adsorption of the hydrides of C, N, O and F on bare Cu(100), changing the element", "Adsorption of the hydrogen halides on bare Cu(100), changing the halogen", "Adsorption of fluorinating gases on bare Cu(100), changing the gas", "Adsorption of HF on bare Cu, changing the face"], "definition": "The energy of the slab with one adsorbate, less those of the relaxed clean slab and the free adsorbate, so that a negative one means binding. It has no zero-point, thermal or spin–orbit term.", "method": "Plane-wave PAW DFT, with a dipole correction and Gaussian smearing of 0.2 eV, extrapolated to none. r²SCAN+rVV10 relaxed the slabs at a cutoff of 570 eV with a shifted 2×2 mesh, and their energies are single points with a shifted 4×4 mesh. rev-vdW-DF2 and vdW-DF2 each relaxed the lowest structure and its references again, with no search of its own (so a looser form may be lower in it) and with the slab scaled to its own lattice, at 510 eV (570 for vdW-DF2). The free adsorbate is in a box, at Γ with 0.01 eV of smearing. The DFT code's cutoffs are the middle of a smooth edge, and its single points have its search for lower electronic states. The slab's runs have no spin.", "slab": "The slab was cut from the bulk crystal, with 4 atomic layers. The lowest 2 are held at the bulk's places. Its cell has 64 Cu, and one adsorbate on one side, which is 0.99 per nm².", "search": "The learned potential PET-MAD with D3 and another learned potential proposed poses from 208 starts and 24 further moves. DFT took a few steps in 10 trials, and went on to relax 4. The search was for the whole molecule, and didn't look for its reactions, whose products may lie much lower. Starts were put in contact, so a barrier may lie between the gas and a structure here.", "known_errors": "Against 16 measured energies of NH₃ and small organic molecules on Cu, Ag, Au and Pt, r²SCAN+rVV10 failed our check. It missed them by 0.22 eV on average (31% of their mean), always binding too strongly, and changes between like cases by 0.22 eV (42%). The other methods' errors in the energies were 11% in rev-vdW-DF2, 34% in vdW-DF2 and 55% in RPBE (4 cases). None of those adsorbates had F. Against the RPA on its own structures, on Cu, Ru, Mo and TiN, r²SCAN+rVV10 bound molecules more strongly by 0.42 eV on average (44%, in 38 cases), and atoms and radicals by 0.45 eV (12%, in 17). rev-vdW-DF2 did so by 21% and 13%. In 70 random cases, two searches that were at least as thorough as this one differed by over 0.05 eV in five (by up to 1.2 eV, or about 50%), and in a sixth only one of them found a minimum with the molecule whole. So a lower structure is missed in a few per cent or more. In 25 cases, 1.3 to 2 times the area moved the energy by 0.02 eV on average (1%), and 0.19 at most. On ten metallic faces two more held layers moved CO's and O's energies by 0.06 eV on average (2%), and by 0.13 at most.", "adsorption_energy_eV": {"r²SCAN+rVV10": -0.25, "rev-vdW-DF2": -0.18, "vdW-DF2": -0.16}, "agreement": "The 3 functionals agree on the sign. They span 0.09 eV, or 36% of r²SCAN+rVV10's value.", "in_r²SCAN+rVV10": {"geometry": {"about": "A bond here is a distance within 0.4 Å of the sum of two covalent radii, or 0.3 Å with H, and a partial one within about 0.7 Å.", "binding": "Its F is near enough to the surface's Cu for a long or partial bond.", "bonds_to_the_surface": {"adsorbate F to surface Cu": {"ang": [2.55], "bond_index_ICOBI": [0.04]}}, "height_of_its_lowest_F_over_the_outermost_Cu_ang": 2.46, "its_most_changed_bonds_free_and_adsorbed_ang": {"F–H": [[0.921, 0.938]]}, "largest_move_in_the_slab_but_for_H_ang": {"Cu": 0.03}, "shortest_distance_to_its_periodic_images_ang": 9.5}, "parts_of_the_energy_eV": {"straining_the_slab": 0.01, "straining_the_adsorbate": 0.01, "joining_the_two_in_those_shapes": -0.27}, "rVV10's_term_within_the_whole_eV": -0.08, "bader_charges_e": {"net_on_the_adsorbate's_atoms": -0.07, "at_its_closest_bonds_before_and_after": {"adsorbate F": [-0.72, -0.76], "surface Cu": [-0.02, 0.08]}}, "dipole_of_the_free_adsorbate_debye": 1.79, "work_function_clean_and_covered_eV": [4.66, 4.82], "d_band_centre_of_the_clean_site_from_the_fermi_level_eV": {"Cu": -2.5}, "vibrations": {"about": "Harmonic and unscaled. The slab is fixed. Modes against the surface are rough, and those under 100 cm⁻¹ aren't listed.", "free_per_cm": [4092], "adsorbed_per_cm": [3701, 351, 165], "change_of_zero_point_energy_on_adsorption_eV": 0.02}, "structure": {"about": "In Å, from the slab's nearest atom, with z along the outward normal.", "cell_ang": [[10.07, 0.0, 0.0], [0.0, 10.07, 0.0], [0.0, 0.0, 22.0]], "adsorbate": ["F 0.56 0.56 2.43", "H 1.16 1.14 2.01"], "nearest_atoms_of_the_slab": ["Cu 0.00 0.00 0.00", "Cu 2.54 0.01 -0.04", "Cu 0.01 2.54 -0.04", "Cu 2.52 2.52 -0.03", "Cu 1.26 1.26 -1.77", "Cu 0.00 -2.52 -0.03", "Cu -2.52 0.00 -0.03", "Cu 2.52 -2.51 -0.04", "Cu -2.51 2.52 -0.04", "Cu 1.26 -1.25 -1.76"]}}, "as_the_other_functionals_relaxed_it": {"rev-vdW-DF2": {"lattice_longer_by_percent": 1.3, "binding": "No atom of it is within bonding distance of the surface, and it has no ordinary hydrogen bond.", "distance_from_its_H_to_Cu_ang": 2.65}, "vdW-DF2": {"lattice_longer_by_percent": 5.4, "binding": "No atom of it is within bonding distance of the surface, and it has no ordinary hydrogen bond.", "distance_from_its_H_to_Cu_ang": 2.81}}, "orbital_levels_from_the_vacuum_eV": {"about": "An empty level within 1.2 eV of the vacuum is left out.", "r²SCAN+rVV10": {"free_adsorbate": {"highest_filled": -10.07}}}, "runs_below": "They are those on the slab with its adsorbate, and any that ran out of memory. The references' had like inputs, and are left out with their warnings. The first steps were stopped after six on purpose, which the DFT code can call a failure.", "run_times": ["relaxations with a learned potential, and not DFT (66 atoms): 19 s on one shared H100.", "search for poses with the learned potential PET-MAD-S 1.6.0 and D3 (66 atoms): 342 s on 16 vCPUs (Intel Xeon).", "r²SCAN+rVV10 first steps from several poses in the DFT code, 3 runs (66 atoms): 414 to 783 s each on 8 vCPUs (AMD EPYC).", "r²SCAN+rVV10 relaxation, 4 runs (66 atoms): 55 to 380 s each on 8 vCPUs (AMD EPYC).", "r²SCAN+rVV10 forces at displaced structures, for vibrations, in the DFT code (66 atoms): 630 s on 8 vCPUs (AMD EPYC).", "r²SCAN+rVV10 single point (66 atoms): 396 s on 16 vCPUs (AMD EPYC).", "rev-vdW-DF2 relaxation (66 atoms): 126 s on 8 vCPUs (AMD EPYC).", "rev-vdW-DF2 single point (66 atoms): 49 s on 16 vCPUs (AMD EPYC).", "vdW-DF2 relaxation (66 atoms): 241 s on 8 vCPUs (AMD EPYC).", "vdW-DF2 single point (66 atoms): 72 s on 16 vCPUs (AMD EPYC)."]}